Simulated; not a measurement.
{"title": "Selective deposition: binding and first reactions of RuCpEt(CO)₂ [dicarbonyl(cyclopentadienyl)(ethyl)ruthenium] on β-Si₃N₄(0001) with 6.0 OH and 6.0 NH per nm²", "notation": "A star marks what is bound to the surface. Cp is cyclopentadienyl, Et is ethyl and CO is carbonyl.", "series": [{"series": "Selective deposition: RuCpEt(CO)₂ [dicarbonyl(cyclopentadienyl)(ethyl)ruthenium] on each surface", "what_changes": "the surface"}, {"series": "Selective deposition: each precursor on β-Si₃N₄(0001) with 6.0 OH and 6.0 NH per nm²", "what_changes": "the precursor"}], "method": {"slab": "The slab was cut from the bulk crystal, with five atomic planes. Its lowest layers are held at the bulk's places, and their cut bonds are capped with H. Its top was annealed with the learned potential PET-MAD-S 1.6, and r²SCAN+rVV10 then chose among several forms. For this record DFT relaxed all but the 60 held atoms of the slab's 150 (Si₄₅N₆₀H₃₆O₉), in a periodic cell of 13.16 by 13.16 Å at 120° (1.50 nm²) that is 30 Å high.", "dft": "Plane-wave PAW DFT, with a cutoff of 540 eV (around which the plane waves fade out), the Γ point alone, Gaussian smearing of 0.01 eV and a dipole correction. Each gas is one molecule in a box, at the same cutoff. Structures were converged on r²SCAN+rVV10's own forces, to 0.03 eV/Å unless a doubt says otherwise, by our optimiser, in which a learned potential only chooses the next point. Each energy is then a single point with a search for lower electronic states, magnetic ones included. The values in HSE06-D3(BJ), optB88-vdW, rev-vdW-DF2 and ωB97M-V are such single points on r²SCAN+rVV10's structures, and not those methods' own minima or saddles. The values on a finer k-mesh are single points on the same structures.", "search_for_poses": "Poses of the whole molecule were proposed by the learned potential PET-MAD-S 1.6.0 and another learned potential, from 240 starts and by brief heating. DFT relaxed 7 of the lowest. The bound state is the lowest that stayed whole, of those and of the reactions' own starts, and a lower one may exist.", "search_for_reactions": "The sorts of reaction were chosen by rule, from the molecule's groups and the face's sites. Each was searched with the potential PET-MAD (PET-MAD-S 1.6, learned from r²SCAN without spin), with D3(BJ) added, from many docked starts at a few sites of each kind and from the lowest poses, by climbing from half-made bonds and by driving them. A second search with a learned potential proposed further paths. DFT followed the likeliest paths of the likeliest sorts, going by their tops and by how firmly their products are held. A product is its own path's, and a lower one may lie at another site. A saddle has a negative curvature in DFT, and was followed down on both sides. No barrier was searched for between the gas, the bound state and a path's own start. A lower path, or another reaction altogether, may exist.", "warnings": "The optimiser's points go through the program's interface for dynamics, which can warn of a trajectory's energy whenever the search jumps to an unrelated structure. A real change of electronic state at a given structure shows against its single point, and is then listed as a doubt.", "states": "All of these are r²SCAN+rVV10's, unless a key names another method. An atom's number is its place in the cell, and a bonded neighbour is any atom within about 1.3 times the sum of the covalent radii, which at a saddle can be a mere contact. Energies count from the surface before the step, with any arriving gas far away. An imaginary wavenumber is from DFT's curvature along a direction that the optimiser's model gave, so its size is a lower limit. A slab's gap and edges are those of the whole thin slab at its k-points, surface states and underside included, so they aren't the material's own. Where a molecule has no bound empty level, its LUMO is a state of its box. The dipole is the whole cell's, and is positive where its positive end is on top. Lists of vibrations hold the other atoms still, and so can give a smaller imaginary one. Positions are those of the molecule and the atoms that hold it, with the vacuum along +z."}, "known_errors": ["This method's transition states missed our check against measurements: r²SCAN+rVV10 put 18 of 19, mostly of small molecules on silicon and metals, lower against the gas than experiments do, and was off by 0.38 eV on average (76% of their mean size, or 3.7 decades in a rate at 250 °C), and rev-vdW-DF2 by 0.30 eV (59%). A second check judged r²SCAN+rVV10's mean errors by pass marks that we fixed beforehand. Its measurements are mostly of small molecules, and its desorptions mostly of weakly bound ones, near 200 K. The 55 free-energy barriers to desorption from metals were 22% off, mostly too high, which passes, but is no better than guessing one value for all (rev-vdW-DF2 was 30% off, mostly too low, and misses). Without Au and Ag r²SCAN+rVV10's error is 32%, which would miss. The 31 on bare oxides and graphite were 18% off, which passes (rev-vdW-DF2 was 29% off, and misses). The 20 prefactors of desorption were 1.5 decades off, mostly too high, which only just passes, but is no better than guessing one value for all. The 16 free-energy barriers to a first reaction on metals were 26% off, mostly too low, which misses (rev-vdW-DF2 was 26% off, mostly too low, and misses). The 14 free-energy barriers to a layer's decomposition on metals were 51% off, mostly too high, which misses, and is no better than guessing one value for all (rev-vdW-DF2 was 50% off, and misses). The worst was four times too high, in a perfect layer that left its fragments no free site, and 3 more layers gave no value. The 10 chances that a precursor reacts at a collision were 4.2 decades off, too high in 8, which misses, and is no better than guessing one value for all (rev-vdW-DF2 was 4.0 decades off, too high in 8, and misses). About half of those references are our estimates from the dose that saturates a face, whereas the calculation is for its best site. The 12 chances that H₂ or CH₄ reacts at a collision with a metal were 1.6 decades off, too high in 12, which passes (rev-vdW-DF2 was 1.0 decades off, too high in 10, and passes). The 43 full layers' densities were 27% off, which misses. On metals the outcome was right for 42 of 43 molecules that react on heating, and 18 of 27 that leave whole, which misses. Another 5 of its slowest cases hadn't ended. No rate was checked for a precursor of Mo, Ru or Hf, on a native oxide, or for any precursor on a layer.", "In r²SCAN+rVV10, 39 bound states moved by 0.02 eV on average (1% of the binding), and by 0.2 eV at most. The tops of 34 fastest reactions moved by 0.11 eV (11% of the barrier): four were lower by 0.1 to 0.5 eV, and three were higher, the worst by 0.8 and 1.2 eV. Once a slower reaction's top fell by 0.5 eV, which made it the fastest. Both searches share their potentials and their rules for sites, so they can miss the same path.", "Outside the rates, energies are electronic ones, extrapolated to no smearing, with no zero-point, thermal or entropy terms and no spin–orbit coupling. They hold for this slab and coverage, and the slab's size wasn't varied for this case.", "The face is one ideal slab, without steps, defects or impurities other than any that its description names, and it carries one such molecule in each cell.", "These are calculated steps on ideal slabs, and no forecast of whether or where a film grows, even where the methods agree. A rule that we built on such steps called 22 of 50 published cases of selective deposition rightly (44%), where always saying “no selectivity” gets 25.", "The hydroxylated Si₃N₄ slab isn't in its lowest form. The values here count from the slab as it was prepared, unless they say otherwise."], "doubts": ["Some of these results are doubtful; see the notes after them."], "binding": {"value": {"quantity": "adsorption energy, which is negative where it binds. With its sign turned it's the barrier to desorption, if none lies in the way of adsorption", "eV": {"r²SCAN+rVV10": -0.74, "HSE06-D3(BJ)": -0.71, "optB88-vdW": -0.82, "rev-vdW-DF2": -0.57, "ωB97M-V": -0.75, "r²SCAN+rVV10 on a finer k-mesh": -0.74}, "agreement": "The slab's 5 methods with dispersion agree on the sign, and span 0.25 eV, or 34% of r²SCAN+rVV10's value."}, "relaxed_poses_above_the_lowest_in_r²SCAN+rVV10_eV": "0.00, 0.02, 0.02, 0.03, 0.05, 0.10, 0.18. These are the relaxations' own energies, before any search for a lower magnetic state.", "held_by": "1 hydrogen bond between its O and the face's H", "shortest_distances_Å": {"its O to the face's H": 2.1}, "states": {"the surface alone": {"bonded_neighbours_Å": {"H136": "O133 0.97", "H143": "O140 0.97"}, "bader_charges_e": {"H136": 0.61, "H143": 0.61}, "gap_eV": {"r²SCAN+rVV10": 4.69, "HSE06-D3(BJ)": 5.07}, "band_edges_from_the_vacuum_eV": {"r²SCAN+rVV10": {"highest_filled": -6.61, "lowest_empty": -1.92}, "HSE06-D3(BJ)": {"highest_filled": -7.25, "lowest_empty": -2.17}}, "dipole_e_Å": -1.2}, "the free molecule": {"bonded_neighbours_Å": {"Ru151": "8 C at 1.85 to 2.30", "C171": "O172 1.15, Ru151 1.85", "O172": "C171 1.15"}, "bader_charges_e": {"Ru151": 0.85, "C171": 0.98, "O172": -1.2}, "homo_lumo_gap_eV": {"r²SCAN+rVV10": 4.11, "HSE06-D3(BJ)": 5.02}}, "the bound molecule": {"bonded_neighbours_Å": {"H136": "O133 0.97", "H143": "O140 0.96", "Ru151": "8 C at 1.84 to 2.31", "C171": "O172 1.16, Ru151 1.84", "O172": "C171 1.16"}, "bader_charges_e": {"H136": 0.61, "H143": 0.63, "Ru151": 0.87, "C171": 0.96, "O172": -1.23, "sum over the atoms from the gas": 0.0}, "gap_eV": {"r²SCAN+rVV10": 4.03, "HSE06-D3(BJ)": 4.59}, "dipole_e_Å": -0.62}}, "vibrations": {"method": "r²SCAN+rVV10, harmonic, with imaginary wavenumbers written as negative", "moving_atoms": "C9H11O2Ru", "zero_point_energy_less_the_reactants_eV": 0.01, "wavenumbers_per_cm": [3684, 3255, 3243, 3236, 3227, 3222, 3094, 3062, 3058, 3011, 2992, 2024, 1952, 1487, 1483, 1467, 1456, 1444, 1401, 1377, 1374, 1279, 1261, 1197, 1131, 1075, 1073, 1050, 1027, 1015, 974, 954, 929, 921, 877, 852, 847, 846, 824, 815, 712, 638, 621, 615, 588, 547, 536, 518, 493, 476, 372, 353, 323, 312, 272, 268, 142, 133, 128, 117, 109, 78, 75, 56, 42, 36, 32, 23, 23]}, "positions_Å": "O133 2.07 1.41 14.31; H136 1.88 0.46 14.23; O140 -2.31 1.10 14.34; H143 -1.40 1.06 14.67; Ru151 2.26 -1.19 17.31; C152 3.39 -3.10 17.87; C153 2.39 -3.46 16.92; C154 1.13 -3.17 17.50; C155 1.34 -2.64 18.81; C156 2.75 -2.61 19.04; H157 4.46 -3.20 17.73; H158 2.56 -3.86 15.94; H159 0.18 -3.31 17.02; H160 0.58 -2.34 19.51; H161 3.24 -2.24 19.93; C162 2.51 1.85 18.13; C163 2.62 0.44 18.67; H164 2.74 2.59 18.90; H165 1.51 2.07 17.76; H166 3.20 2.03 17.30; H167 1.91 0.29 19.48; H168 3.63 0.27 19.07; C169 3.52 -0.44 16.20; O170 4.34 -0.01 15.50; C171 0.86 -0.27 16.55; O172 -0.06 0.22 16.05"}, "reactions": [{"sort": "exchange of its Et with the face's O–H", "equation": "O–H* + RuCpEt(CO)₂ → O–Ru(C₅H₅)(CO)₂* + C₂H₆", "reacting_bonds": {"where_the_path's_search_began": "at an OH bonded to one Si, with that group's own hydrogen", "bonds_to_form": ["H136–C163", "Ru151–O133"], "bonds_to_break": ["O133–H136", "Ru151–C163"]}, "outcome": "Two saddles were found on the path.", "values": [{"quantity": "barrier, from the bound molecule to the highest saddle", "eV": {"r²SCAN+rVV10": 1.4, "HSE06-D3(BJ)": 1.35, "optB88-vdW": 1.3, "rev-vdW-DF2": 1.26, "ωB97M-V": 1.38, "r²SCAN+rVV10 on a finer k-mesh": 1.4}, "agreement": "The slab's 5 methods with dispersion span 0.14 eV, or 10% of r²SCAN+rVV10's value."}, {"quantity": "energy of the highest saddle, from the reactants apart", "eV": {"r²SCAN+rVV10": 0.66, "HSE06-D3(BJ)": 0.64, "optB88-vdW": 0.47, "rev-vdW-DF2": 0.69, "ωB97M-V": 0.62, "r²SCAN+rVV10 on a finer k-mesh": 0.66}, "agreement": "The slab's 5 methods with dispersion agree on the sign, and span 0.22 eV, or 33% of r²SCAN+rVV10's value."}, {"quantity": "reaction energy with all the products on the surface, from the reactants apart", "eV": {"r²SCAN+rVV10": -1.06, "HSE06-D3(BJ)": -1.15, "optB88-vdW": -1.28, "rev-vdW-DF2": -0.97, "ωB97M-V": -1.19, "r²SCAN+rVV10 on a finer k-mesh": -1.06}, "agreement": "The slab's 5 methods with dispersion agree on the sign, and span 0.31 eV, or 29% of r²SCAN+rVV10's value."}, {"quantity": "reaction energy with the by-product in the gas, from the reactants apart", "eV": {"r²SCAN+rVV10": -0.78, "HSE06-D3(BJ)": -0.86, "optB88-vdW": -0.92, "rev-vdW-DF2": -0.72, "ωB97M-V": -0.88, "r²SCAN+rVV10 on a finer k-mesh": -0.78}, "agreement": "The slab's 5 methods with dispersion agree on the sign, and span 0.20 eV, or 26% of r²SCAN+rVV10's value."}, {"quantity": "desorption energy of the by-product, which includes the surface's relaxation afterwards, with no barrier searched for", "eV": {"r²SCAN+rVV10": 0.28, "HSE06-D3(BJ)": 0.29, "optB88-vdW": 0.36, "rev-vdW-DF2": 0.25, "ωB97M-V": 0.31, "r²SCAN+rVV10 on a finer k-mesh": 0.28}, "agreement": "The slab's 5 methods with dispersion agree on the sign, and span 0.11 eV, or 39% of r²SCAN+rVV10's value."}], "states": [{"state": "the path's start", "is": "a minimum", "energy_eV": -0.53, "lengths_Å": {"H136–C163": 2.48, "Ru151–O133": 3.56, "O133–H136": 0.97, "Ru151–C163": 2.17}, "bonded_neighbours_Å": {"O133": "H136 0.97, Si85 1.64", "H136": "O133 0.97", "Ru151": "8 C at 1.85 to 2.30", "C163": "H168 1.09, H167 1.09, C162 1.52, Ru151 2.17"}, "bader_charges_e": {"O133": -1.48, "H136": 0.62, "Ru151": 0.83, "C163": -0.14, "sum over the atoms from the gas": 0.04}, "gap_eV": {"r²SCAN+rVV10": 4.08, "HSE06-D3(BJ)": 4.71}, "dipole_e_Å": -0.86}, {"state": "saddle 1", "is": "a saddle", "energy_eV": 0.66, "lengths_Å": {"H136–C163": 1.31, "Ru151–O133": 3.1, "O133–H136": 1.46, "Ru151–C163": 2.37}, "angles_deg": {"O133–H136–C163": 149, "Ru151–C163–H136": 59, "H136–O133–Ru151": 33, "C163–Ru151–O133": 57}, "imaginary_wavenumber_per_cm": 997, "bonded_neighbours_Å": {"O133": "Si85 1.59", "H136": "C163 1.31", "Ru151": "8 C at 1.87 to 2.37", "C163": "H168 1.09, H167 1.10, H136 1.31, C162 1.52, Ru151 2.37"}, "bader_charges_e": {"O133": -1.54, "H136": 0.34, "Ru151": 0.9, "C163": -0.28}, "gap_eV": {"r²SCAN+rVV10": 2.7, "HSE06-D3(BJ)": 3.81}, "dipole_e_Å": -0.2}, {"state": "intermediate 1", "is": "a minimum", "energy_eV": 0.5, "lengths_Å": {"H136–C163": 1.16, "Ru151–O133": 3.2, "O133–H136": 2.08, "Ru151–C163": 2.57}, "other_bonds_since_the_reactants": "H136–Ru151 formed"}, {"state": "saddle 2", "is": "a saddle", "energy_eV": 0.64, "lengths_Å": {"H136–C163": 1.12, "Ru151–O133": 2.78, "O133–H136": 2.27, "Ru151–C163": 2.97}, "angles_deg": {"O133–H136–C163": 147, "Ru151–C163–H136": 33, "H136–O133–Ru151": 48, "C163–Ru151–O133": 69}, "imaginary_wavenumber_per_cm": 80, "bonded_neighbours_Å": {"O133": "Si85 1.59", "H136": "C163 1.12", "Ru151": "C169 1.86, C171 1.90, C153 2.16, C154 2.24, C152 2.25, C156 2.28, C155 2.29", "C163": "H168 1.09, H167 1.09, H136 1.12, C162 1.52"}, "bader_charges_e": {"O133": -1.56, "H136": -0.04, "Ru151": 0.94, "C163": 0.03}, "gap_eV": {"r²SCAN+rVV10": 1.53, "HSE06-D3(BJ)": 2.59}, "dipole_e_Å": -0.06}, {"state": "the path's end", "is": "a minimum", "energy_eV": -1.06, "lengths_Å": {"H136–C163": 1.09, "Ru151–O133": 2.07, "O133–H136": 4.4, "Ru151–C163": 4.79}, "bonded_neighbours_Å": {"O133": "Si85 1.60, Ru151 2.07", "H136": "C163 1.09", "Ru151": "C169 1.86, C171 1.87, C153 2.20, C152 2.20, C156 2.28, C154 2.28, C155 2.32, O133 2.07", "C163": "H136 1.09, H167 1.09, H168 1.09, C162 1.52"}, "bader_charges_e": {"O133": -1.47, "H136": -0.02, "Ru151": 1.04, "C163": 0.05}, "gap_eV": {"r²SCAN+rVV10": 3.01, "HSE06-D3(BJ)": 4.19}, "dipole_e_Å": -0.31}, {"state": "the surface after the step", "is": "a minimum", "lengths_Å": {"Ru151–O133": 2.07}, "bonded_neighbours_Å": {"O133": "Si85 1.60, Ru151 2.07", "Ru151": "C169 1.86, C171 1.87, C153 2.20, C152 2.20, C156 2.28, C154 2.28, C155 2.32, O133 2.07"}, "bader_charges_e": {"O133": -1.47, "Ru151": 1.04}, "gap_eV": {"r²SCAN+rVV10": 2.98, "HSE06-D3(BJ)": 4.16}, "band_edges_from_the_vacuum_eV": {"r²SCAN+rVV10": {"highest_filled": -5.49, "lowest_empty": -2.51}, "HSE06-D3(BJ)": {"highest_filled": -6.1, "lowest_empty": -1.94}}, "dipole_e_Å": -0.28}, {"state": "the leaving gas", "is": "a molecule of C₂H₆", "lengths_Å": {"H136–C163": 1.09}, "bonded_neighbours_Å": {"H136": "C163 1.09", "C163": "H168 1.09, H167 1.09, H136 1.09, C162 1.52"}, "bader_charges_e": {"H136": -0.02, "C163": 0.06}, "homo_lumo_gap_eV": {"r²SCAN+rVV10": 8.37, "HSE06-D3(BJ)": 8.77}}], "vibrations_at_its_top": {"method": "r²SCAN+rVV10, harmonic, with imaginary wavenumbers written as negative", "moving_atoms": "C9H11O3Ru", "zero_point_energy_less_the_reactants_eV": -0.11, "wavenumbers_per_cm": [3265, 3244, 3235, 3226, 3216, 3096, 3096, 3076, 3021, 3017, 2102, 2044, 1560, 1502, 1492, 1454, 1442, 1408, 1385, 1375, 1368, 1292, 1280, 1216, 1132, 1112, 1082, 1075, 1029, 1024, 1015, 951, 948, 937, 880, 865, 851, 846, 843, 839, 821, 614, 608, 601, 580, 571, 532, 507, 486, 482, 443, 385, 376, 342, 335, 319, 262, 244, 212, 144, 124, 115, 103, 89, 75, 67, 61, 51, 35, 29, 24, -983]}, "positions_Å": {"saddle 1": "Si85 1.56 2.18 13.07; O133 2.12 1.34 14.30; H136 1.60 1.11 15.65; Ru151 2.76 0.87 17.30; C152 3.36 -1.23 17.88; C153 4.42 -0.31 18.18; C154 4.88 0.24 16.95; C155 4.10 -0.32 15.90; C156 3.17 -1.22 16.48; H157 2.82 -1.83 18.60; H158 4.83 -0.10 19.16; H159 5.69 0.95 16.82; H160 4.18 -0.11 14.85; H161 2.42 -1.79 15.94; C162 -0.16 2.22 16.61; C163 0.56 0.90 16.43; H164 -1.24 2.10 16.48; H165 0.19 2.97 15.90; H166 0.00 2.63 17.61; H167 0.21 0.36 15.54; H168 0.35 0.19 17.23; C169 1.99 1.33 18.93; O170 1.60 1.56 19.98; C171 3.02 2.69 16.92; O172 3.20 3.80 16.75", "the surface after the step": "Si85 1.56 2.20 13.04; O133 2.15 1.33 14.25; Ru151 1.95 1.50 16.30; C152 1.63 0.20 18.05; C153 2.86 0.90 18.21; C154 3.76 0.44 17.20; C155 3.08 -0.53 16.42; C156 1.76 -0.68 16.92; H157 0.75 0.31 18.67; H158 3.08 1.61 18.99; H159 4.79 0.75 17.05; H160 3.47 -1.04 15.56; H161 1.01 -1.35 16.53; C169 0.21 2.15 16.34; O170 -0.85 2.56 16.50; C171 2.52 3.28 16.48; O172 2.84 4.34 16.78"}}, {"sort": "exchange of its C₅H₅ with the face's O–H", "equation": "O–H* + RuCpEt(CO)₂ → O–RuEt(CO)₂* + CpH", "reacting_bonds": {"where_the_path's_search_began": "at an OH bonded to one Si, with that group's own hydrogen", "bonds_to_form": ["H136–C152", "Ru151–O133"], "bonds_to_break": ["O133–H136"], "bonds_free_to_break_or_stay": ["Ru151–C152", "Ru151–C153", "Ru151–C154", "Ru151–C155", "Ru151–C156"]}, "outcome": "One saddle was found on the path.", "values": [{"quantity": "barrier, from the bound molecule to the highest saddle", "eV": {"r²SCAN+rVV10": 1.64, "HSE06-D3(BJ)": 1.67, "optB88-vdW": 1.55, "rev-vdW-DF2": 1.62, "ωB97M-V": 1.95, "r²SCAN+rVV10 on a finer k-mesh": 1.64}, "agreement": "The slab's 5 methods with dispersion span 0.40 eV, or 24% of r²SCAN+rVV10's value."}, {"quantity": "energy of the highest saddle, from the reactants apart", "eV": {"r²SCAN+rVV10": 0.9, "HSE06-D3(BJ)": 0.95, "optB88-vdW": 0.73, "rev-vdW-DF2": 1.04, "ωB97M-V": 1.2, "r²SCAN+rVV10 on a finer k-mesh": 0.9}, "agreement": "The slab's 5 methods with dispersion agree on the sign, and span 0.47 eV, or 52% of r²SCAN+rVV10's value."}, {"quantity": "reaction energy with all the products on the surface, from the reactants apart", "eV": {"r²SCAN+rVV10": 0.3, "HSE06-D3(BJ)": 0.29, "optB88-vdW": 0.05, "rev-vdW-DF2": 0.42, "ωB97M-V": 0.41, "r²SCAN+rVV10 on a finer k-mesh": 0.3}, "agreement": "The slab's 5 methods with dispersion agree on the sign, and span 0.37 eV, or 123% of r²SCAN+rVV10's value."}, {"quantity": "reaction energy with the by-product in the gas, from the reactants apart", "eV": {"r²SCAN+rVV10": 1.31, "HSE06-D3(BJ)": 1.22, "optB88-vdW": 1.04, "rev-vdW-DF2": 1.27, "ωB97M-V": 1.49, "r²SCAN+rVV10 on a finer k-mesh": 1.31}, "agreement": "The slab's 5 methods with dispersion agree on the sign, and span 0.45 eV, or 34% of r²SCAN+rVV10's value."}, {"quantity": "desorption energy of the by-product, which includes the surface's relaxation afterwards, with no barrier searched for", "eV": {"r²SCAN+rVV10": 1.0, "HSE06-D3(BJ)": 0.94, "optB88-vdW": 0.98, "rev-vdW-DF2": 0.85, "ωB97M-V": 1.08, "r²SCAN+rVV10 on a finer k-mesh": 1.0}, "agreement": "The slab's 5 methods with dispersion agree on the sign, and span 0.23 eV, or 23% of r²SCAN+rVV10's value."}], "notes": ["HSE06-D3(BJ)'s values are less sure, since the program warned of the saddle and the path's end (dispersion reference change)."], "states": [{"state": "the saddle", "is": "a saddle", "energy_eV": 0.9, "lengths_Å": {"H136–C152": 1.36, "Ru151–O133": 2.2, "O133–H136": 1.26, "Ru151–C152": 3.19, "Ru151–C153": 3.18, "Ru151–C154": 2.69, "Ru151–C155": 2.39, "Ru151–C156": 2.76}, "angles_deg": {"O133–H136–C152": 161, "Ru151–C152–H136": 52, "H136–O133–Ru151": 94, "C152–Ru151–O133": 53, "C153–Ru151–O133": 67, "C154–Ru151–O133": 92, "C155–Ru151–O133": 99, "C156–Ru151–O133": 72}, "imaginary_wavenumber_per_cm": 1039, "bonded_neighbours_Å": {"O133": "H136 1.26, Si85 1.64, Ru151 2.20", "H136": "O133 1.26, C152 1.36", "Ru151": "C171 1.82, C169 1.83, C163 2.10, C155 2.39, O133 2.20", "C152": "H157 1.08, H136 1.36, C156 1.44, C153 1.45", "C153": "H158 1.08, C154 1.38, C152 1.45", "C154": "H159 1.08, C153 1.38, C155 1.45", "C155": "H160 1.08, C156 1.39, C154 1.45, Ru151 2.39", "C156": "H161 1.08, C155 1.39, C152 1.44"}, "bader_charges_e": {"O133": -1.46, "H136": 0.42, "Ru151": 0.94, "C152": -0.2, "C153": -0.04, "C154": -0.09, "C155": -0.14, "C156": -0.07}, "gap_eV": {"r²SCAN+rVV10": 3.11, "HSE06-D3(BJ)": 3.97}, "dipole_e_Å": -0.92}, {"state": "the path's end", "is": "a minimum", "energy_eV": 0.3, "lengths_Å": {"H136–C152": 1.09, "Ru151–O133": 2.11, "O133–H136": 2.45, "Ru151–C152": 3.28, "Ru151–C153": 3.53, "Ru151–C154": 3.14, "Ru151–C155": 2.47, "Ru151–C156": 2.48}, "bonded_neighbours_Å": {"O133": "Si85 1.61, Ru151 2.11", "H136": "C152 1.09", "Ru151": "C171 1.83, C169 1.85, C163 2.10, C155 2.47, C156 2.48, O133 2.11", "C152": "H136 1.09, H157 1.10, C153 1.49, C156 1.50", "C153": "H158 1.08, C154 1.35, C152 1.49", "C154": "H159 1.08, C153 1.35, C155 1.46", "C155": "H160 1.08, C156 1.37, C154 1.46, Ru151 2.47", "C156": "H161 1.08, C155 1.37, C152 1.50, Ru151 2.48"}, "bader_charges_e": {"O133": -1.51, "H136": 0.06, "Ru151": 0.97, "C152": 0.02, "C153": -0.03, "C154": -0.04, "C155": -0.09, "C156": -0.11}, "gap_eV": {"r²SCAN+rVV10": 2.96, "HSE06-D3(BJ)": 3.95}, "dipole_e_Å": -0.63}, {"state": "the surface after the step", "is": "a minimum", "lengths_Å": {"Ru151–O133": 1.97}, "bonded_neighbours_Å": {"O133": "Si85 1.62, Ru151 1.97", "Ru151": "C169 1.80, C171 1.85, C163 2.06, O133 1.97"}, "bader_charges_e": {"O133": -1.47, "Ru151": 0.98}, "gap_eV": {"r²SCAN+rVV10": 2.62, "HSE06-D3(BJ)": 3.67}, "band_edges_from_the_vacuum_eV": {"r²SCAN+rVV10": {"highest_filled": -6.19, "lowest_empty": -3.57}, "HSE06-D3(BJ)": {"highest_filled": -6.78, "lowest_empty": -3.11}}, "dipole_e_Å": -0.86}]}, {"sort": "loss of its CO to the gas", "equation": "RuCpEt(CO)₂ → Ru(C₅H₅)Et(CO)* + CO", "reacting_bonds": {"where_the_path's_search_began": "at an OH bonded to one Si", "bonds_to_form": ["Ru151–O133"], "bonds_to_break": ["Ru151–C171"]}, "outcome": "One saddle was found on the path. DFT relaxed another start at this site to a minimum with the by-product still adsorbed, and that gives the products on the surface. No way to it was joined.", "values": [{"quantity": "barrier, from the bound molecule to the highest saddle", "eV": {"r²SCAN+rVV10": 2.18, "HSE06-D3(BJ)": 2.17, "optB88-vdW": 2.06, "rev-vdW-DF2": 2.11, "ωB97M-V": 2.05, "r²SCAN+rVV10 on a finer k-mesh": 2.18}, "agreement": "The slab's 5 methods with dispersion span 0.13 eV, or 6% of r²SCAN+rVV10's value."}, {"quantity": "energy of the highest saddle, from the reactants apart", "eV": {"r²SCAN+rVV10": 1.43, "HSE06-D3(BJ)": 1.45, "optB88-vdW": 1.24, "rev-vdW-DF2": 1.53, "ωB97M-V": 1.29, "r²SCAN+rVV10 on a finer k-mesh": 1.44}, "agreement": "The slab's 5 methods with dispersion agree on the sign, and span 0.29 eV, or 20% of r²SCAN+rVV10's value."}, {"quantity": "reaction energy with all the products on the surface, from the reactants apart", "eV": {"r²SCAN+rVV10": 0.96, "HSE06-D3(BJ)": 0.84, "optB88-vdW": 0.76, "rev-vdW-DF2": 1.09, "ωB97M-V": 0.58, "r²SCAN+rVV10 on a finer k-mesh": 0.96}, "agreement": "The slab's 5 methods with dispersion agree on the sign, and span 0.51 eV, or 53% of r²SCAN+rVV10's value."}, {"quantity": "reaction energy with the by-product in the gas, from the reactants apart", "eV": {"r²SCAN+rVV10": 1.18, "HSE06-D3(BJ)": 1.01, "optB88-vdW": 1.0, "rev-vdW-DF2": 1.26, "ωB97M-V": 0.72, "r²SCAN+rVV10 on a finer k-mesh": 1.18}, "agreement": "The slab's 5 methods with dispersion agree on the sign, and span 0.54 eV, or 46% of r²SCAN+rVV10's value."}, {"quantity": "desorption energy of the by-product, which includes the surface's relaxation afterwards, with no barrier searched for", "eV": {"r²SCAN+rVV10": 0.22, "HSE06-D3(BJ)": 0.16, "optB88-vdW": 0.24, "rev-vdW-DF2": 0.17, "ωB97M-V": 0.15, "r²SCAN+rVV10 on a finer k-mesh": 0.22}, "agreement": "The slab's 5 methods with dispersion agree on the sign, and span 0.09 eV, or 41% of r²SCAN+rVV10's value."}], "notes": ["Where two minima follow each other on the path, the saddle between them wasn't located. They can differ in conformation or in bonding."], "states": [{"state": "the saddle", "is": "a saddle", "energy_eV": 1.43, "lengths_Å": {"Ru151–O133": 2.5, "Ru151–C171": 2.54}, "angles_deg": {"C171–Ru151–O133": 65}, "imaginary_wavenumber_per_cm": 99, "bonded_neighbours_Å": {"O133": "H136 0.98, Si85 1.65", "Ru151": "8 C at 1.84 to 2.54", "C171": "O172 1.15, Ru151 2.54"}, "bader_charges_e": {"O133": -1.47, "Ru151": 0.85, "C171": 0.98}, "gap_eV": {"r²SCAN+rVV10": 1.97, "HSE06-D3(BJ)": 2.93}, "dipole_e_Å": -0.97}, {"state": "the surface after the step", "is": "a minimum", "lengths_Å": {"Ru151–O133": 2.2}, "bonded_neighbours_Å": {"O133": "H136 1.00, Si85 1.64, Ru151 2.20", "Ru151": "C169 1.81, C163 2.12, C152 2.16, C153 2.16, C156 2.26, C154 2.32, C155 2.33, O133 2.20"}, "bader_charges_e": {"O133": -1.47, "Ru151": 0.86}, "gap_eV": {"r²SCAN+rVV10": 2.81, "HSE06-D3(BJ)": 3.53}, "band_edges_from_the_vacuum_eV": {"r²SCAN+rVV10": {"highest_filled": -4.85, "lowest_empty": -2.03}, "HSE06-D3(BJ)": {"highest_filled": -5.47, "lowest_empty": -1.94}}, "dipole_e_Å": -1.0}, {"state": "the products together on the surface", "bonded_neighbours_Å": {"O133": "H136 1.00, Si85 1.65, Ru151 2.21", "Ru151": "C169 1.79, C163 2.12, C156 2.15, C152 2.16, C155 2.28, C153 2.33, C154 2.36, O133 2.21", "C171": "O172 1.12"}, "bader_charges_e": {"O133": -1.46, "Ru151": 0.87, "C171": 1.2}, "gap_eV": {"r²SCAN+rVV10": 2.79, "HSE06-D3(BJ)": 3.71}, "dipole_e_Å": -0.88}]}], "other_sorts_that_were_searched": [{"sort": "exchange of its Et with the face's N–H", "equation": "N–H* + RuCpEt(CO)₂ → N–Ru(C₅H₅)(CO)₂* + C₂H₆", "outcome": "The potential ranked it behind those above, so DFT didn't follow it."}, {"sort": "exchange of its C₅H₅ with the face's N–H", "equation": "N–H* + RuCpEt(CO)₂ → N–RuEt(CO)₂* + CpH", "outcome": "The potential ranked it behind those above, so DFT didn't follow it."}], "rates": {"about": "Rates are by transition-state theory, from each named method's energies on r²SCAN+rVV10's structures, with a value for each temperature. The spread is the range of the methods' logarithms. rev-vdW-DF2 and optB88-vdW are close kin, so their agreement shows little. Gases are ideal, with their translation, rigid rotation, symmetry number and spin. Calculated vibrations are r²SCAN+rVV10's harmonic ones, of the whole molecule and of the surface's light atoms that it engages. A small imaginary one counts as real, and any under 50 cm⁻¹ is raised to that. Estimated vibrations come from a rule of ours, which turns a gas's rigid motions into soft vibrations and is fitted to calculated ones, so their prefactors are only typical ones. On 919 calculated states, most of them outside that fit, it misses the free energy's thermal part by 12% on average (about 13-fold in a rate at 280 °C), and by far more with bulky ligands, so it's shifted to match a like calculated state where there is one. Every site is taken to cover 0.2 nm², to match the calculated one, to ignore its neighbours and to trap each molecule that strikes it while it's empty. Desorption follows from that by detailed balance. “At once” marks a constant over kT/h, about 10¹³ s⁻¹, where this theory fails and no spread is given. A reaction's rate is how fast an unreacted site is converted for good, if that were its only reaction. A product can fall back until its by-product leaves, or until a further step uses it up, which is assumed to take a second. Only the time that a site spends unreacted is counted, so a rate can exceed that step's. The rate includes the wait for a molecule, so it can't exceed the collisions, and methods that all reach that limit may still differ on the barrier. Tunnelling, other conformers and a weakly bound molecule's free gliding are left out, so the spread isn't the whole error. These are single steps on an ideal face, and not rates of growth.", "celsius": [150, 250, 350, 450], "gas_pressure_Pa": 10, "log10_collisions_with_a_site_per_second": [4.2, 4.2, 4.1, 4.1], "the_whole_molecule": {"vibrations": "calculated", "entropy_of_adsorption_J_per_mol_K_at_250_C_and_1_bar": -184, "desorption": {"log10_prefactor_per_second_at_250_C": 17.6, "arrhenius_activation_energy_eV_at_250_C": {"r²SCAN+rVV10": 0.63, "optB88-vdW": 0.71, "HSE06-D3(BJ)": 0.6, "ωB97M-V": 0.64}, "log10_rate_constant_per_second": {"r²SCAN+rVV10": [10.0, 11.5, 12.4, 13.1], "rev-vdW-DF2": [12.0, "at once", "at once", "at once"], "optB88-vdW": [9.1, 10.7, 11.8, 12.6], "HSE06-D3(BJ)": [10.4, 11.8, 12.7, "at once"], "ωB97M-V": [9.9, 11.4, 12.4, 13.1], "spread": [2.9, null, null, null]}}, "log10_share_of_sites_taken_if_it_did_not_react": {"r²SCAN+rVV10": [-5.8, -7.3, -8.3, -9.0], "rev-vdW-DF2": [-7.8, -9.0, -9.7, -10.2], "optB88-vdW": [-4.9, -6.6, -7.7, -8.5], "HSE06-D3(BJ)": [-6.2, -7.6, -8.6, -9.2], "ωB97M-V": [-5.7, -7.2, -8.3, -9.0], "spread": [2.9, 2.4, 2.0, 1.7]}}, "reactions": [{"equation": "O–H* + RuCpEt(CO)₂ → O–Ru(C₅H₅)(CO)₂* + C₂H₆", "vibrations": "calculated", "over_its_transition_state_from_the_bound_molecule": {"log10_prefactor_per_second_at_250_C": 12.5, "arrhenius_activation_energy_eV_at_250_C": {"r²SCAN+rVV10": 1.29, "rev-vdW-DF2": 1.14, "optB88-vdW": 1.18, "HSE06-D3(BJ)": 1.23, "ωB97M-V": 1.26}, "log10_rate_constant_per_second": {"r²SCAN+rVV10": [-2.8, 0.1, 2.1, 3.5], "rev-vdW-DF2": [-1.2, 1.4, 3.2, 4.5], "optB88-vdW": [-1.6, 1.1, 2.9, 4.2], "HSE06-D3(BJ)": [-2.2, 0.6, 2.5, 3.9], "ωB97M-V": [-2.5, 0.3, 2.3, 3.7], "spread": [1.6, 1.3, 1.1, 1.0]}}, "log10_reverse_rate_constant_per_second": {"r²SCAN+rVV10": [-7.9, -4.3, -1.8, -0.1], "rev-vdW-DF2": [-7.1, -3.6, -1.3, 0.4], "optB88-vdW": [-8.2, -4.6, -2.1, -0.2], "HSE06-D3(BJ)": [-8.7, -5.0, -2.4, -0.5], "ωB97M-V": [-9.0, -5.2, -2.6, -0.7], "spread": [1.9, 1.6, 1.3, 1.1]}, "desorption_of_its_by_product": {"log10_prefactor_per_second_at_250_C": 14.0, "arrhenius_activation_energy_eV_at_250_C": {"r²SCAN+rVV10": 0.17, "rev-vdW-DF2": 0.14, "optB88-vdW": 0.25, "HSE06-D3(BJ)": 0.18, "ωB97M-V": 0.2}, "log10_rate_constant_per_second": {"r²SCAN+rVV10": [12.0, 12.4, 12.6, 12.8], "rev-vdW-DF2": [12.3, 12.7, 12.9, 13.0], "optB88-vdW": [11.1, 11.7, 12.0, 12.3], "HSE06-D3(BJ)": [11.8, 12.3, 12.5, 12.7], "ωB97M-V": [11.6, 12.1, 12.4, 12.6], "spread": [1.2, 1.0, 0.9, 0.7]}}, "log10_chance_that_a_colliding_molecule_reacts_before_it_leaves": {"r²SCAN+rVV10": [-12.9, -11.4, -10.4, -9.6], "rev-vdW-DF2": [-13.2, -11.7, -10.6, -9.8], "optB88-vdW": [-10.7, -9.6, -8.9, -8.3], "HSE06-D3(BJ)": [-12.6, -11.2, -10.2, -9.5], "ωB97M-V": [-12.5, -11.1, -10.1, -9.4], "spread": [2.5, 2.1, 1.7, 1.5]}, "log10_rate_per_site_per_second_if_it_were_the_only_reaction": {"r²SCAN+rVV10": [-8.7, -7.2, -6.3, -5.5], "rev-vdW-DF2": [-9.0, -7.5, -6.5, -5.7], "optB88-vdW": [-6.5, -5.5, -4.8, -4.2], "HSE06-D3(BJ)": [-8.4, -7.1, -6.1, -5.4], "ωB97M-V": [-8.2, -6.9, -6.0, -5.3], "spread": [2.5, 2.0, 1.7, 1.5]}}, {"equation": "O–H* + RuCpEt(CO)₂ → O–RuEt(CO)₂* + CpH", "vibrations": "calculated and estimated", "over_its_transition_state_from_the_bound_molecule": {"log10_prefactor_per_second_at_250_C": 12.2, "log10_rate_constant_per_second": {"r²SCAN+rVV10": [-5.8, -2.4, -0.1, 1.6], "rev-vdW-DF2": [-5.6, -2.2, 0.1, 1.8], "optB88-vdW": [-4.7, -1.5, 0.7, 2.3], "HSE06-D3(BJ)": [-6.2, -2.7, -0.3, 1.5], "ωB97M-V": [-9.5, -5.4, -2.5, -0.5], "spread": [4.8, 3.9, 3.2, 2.8]}}, "log10_rate_per_site_per_second_if_it_were_the_only_reaction": {"r²SCAN+rVV10": [-13.8, -10.9, -9.0, -7.7], "rev-vdW-DF2": [-13.7, -11.2, -9.6, -8.4], "optB88-vdW": [-10.6, -8.5, -7.2, -6.3], "HSE06-D3(BJ)": [-12.9, -10.5, -8.9, -7.8], "ωB97M-V": [-16.0, -12.9, -10.9, -9.5], "spread": [5.4, 4.4, 3.7, 3.2]}}, {"equation": "RuCpEt(CO)₂ → Ru(C₅H₅)Et(CO)* + CO", "vibrations": "calculated and estimated", "over_its_transition_state_from_the_bound_molecule": {"log10_prefactor_per_second_at_250_C": 12.5, "log10_rate_constant_per_second": {"r²SCAN+rVV10": [-12.7, -7.9, -4.6, -2.3], "rev-vdW-DF2": [-11.9, -7.2, -4.1, -1.8], "optB88-vdW": [-11.3, -6.8, -3.7, -1.4], "HSE06-D3(BJ)": [-12.6, -7.8, -4.5, -2.2], "ωB97M-V": [-11.2, -6.6, -3.6, -1.3], "spread": [1.5, 1.3, 1.0, 1.0]}}, "log10_rate_per_site_per_second_if_it_were_the_only_reaction": {"r²SCAN+rVV10": [-18.5, -15.2, -13.0, -11.3], "rev-vdW-DF2": [-19.7, -16.2, -13.8, -12.0], "optB88-vdW": [-16.2, -13.3, -11.4, -9.9], "HSE06-D3(BJ)": [-18.7, -15.4, -13.1, -11.4], "ωB97M-V": [-16.9, -13.9, -11.8, -10.3], "spread": [3.5, 2.9, 2.4, 2.1]}}]}, "notes_on_the_results": {"doubts": ["The crystal's own narrow channels run straight through the slab, to its held back. Its lowest empty level lies at its back.", "D3's coefficients for Ru switch near these structures, by a step of about 0.11 eV for each such atom, so HSE06-D3(BJ)'s values are less sure."]}, "run_times": ["placing of the adsorbate's starts, by geometry alone: 9 s on 4 vCPUs (Intel Xeon).", "relaxations with a learned potential, and not DFT, 2 runs (172 atoms): 4 to 53 s each on one shared H100.", "anneals by molecular dynamics, and relaxations with a learned potential, and not DFT, 4 runs (161 to 172 atoms): 33 to 45 s each on one shared H100.", "search for poses with the learned potential PET-MAD-S 1.6.0 and D3 (172 atoms): 1,617 s on 16 vCPUs (Intel Xeon).", "r²SCAN+rVV10 relaxation, with the learned potential PET-MAD choosing the steps, 19 runs (150 to 172 atoms): 42 to 350 s each on 16 vCPUs (AMD EPYC, Intel Xeon).", "r²SCAN+rVV10 single point, with a search for lower electronic states, 29 runs (150 to 172 atoms): 46 to 841 s each on 16 vCPUs (AMD EPYC, Intel Xeon).", "r²SCAN+rVV10 relaxation of a molecule in the DFT code, with the learned potential PET-MAD choosing the steps, 4 runs (2 to 22 atoms): 29 to 73 s each on 8 vCPUs (AMD EPYC, Intel Xeon).", "r²SCAN+rVV10 single point of a molecule in the DFT code, with a search for lower electronic states, 8 runs (2 to 22 atoms): 40 to 80 s each on 8 vCPUs (AMD EPYC, Intel Xeon).", "search for the step's paths with the learned potential PET-MAD and D3(BJ), 5 runs (172 atoms): 3,248 to 5,586 s each on 32 vCPUs (AMD EPYC, Intel Xeon).", "first guesses at the step's saddles with the learned potential PET-MAD and D3(BJ), 5 runs (172 atoms): 529 to 900 s each on 16 vCPUs (Intel Xeon).", "searches for saddles and their ends with a learned potential, and not DFT, 15 runs (172 atoms): 28 to 933 s each on one shared H100.", "turning groups about their bonds, with no energies, 5 runs: 2 to 4 s each on 4 vCPUs (AMD EPYC).", "checks of the proposed structures with the learned potential PET-MAD and D3(BJ), 5 runs (172 atoms): 385 to 1,530 s each on 8 vCPUs (AMD EPYC, Intel Xeon).", "r²SCAN+rVV10 search for saddles and their ends in the DFT code, with the learned potential PET-MAD choosing the steps, 3 runs (172 atoms): 1,056 to 7,937 s each on 32 vCPUs (AMD EPYC, Intel Xeon).", "rev-vdW-DF2 single point of a molecule in the DFT code, with a search for lower electronic states, 4 runs (2 to 22 atoms): 29 to 69 s each on 8 vCPUs (AMD EPYC, Intel Xeon).", "optB88-vdW single point of a molecule in the DFT code, with a search for lower electronic states, 4 runs (2 to 22 atoms): 35 to 156 s each on 8 vCPUs (Intel Xeon).", "HSE06-D3(BJ) single point of a molecule in the DFT code, with a search for lower electronic states (22 atoms): 9 s on one H200.", "ωB97M-V single point of a molecule in the DFT code, with a search for lower electronic states (22 atoms): 16 s on one H200.", "HSE06-D3(BJ) single point of a molecule in the DFT code, with a search for lower electronic states, 3 runs (2 to 11 atoms): 32 to 104 s each on 8 vCPUs (Intel Xeon).", "ωB97M-V single point of a molecule in the DFT code, with a search for lower electronic states, 3 runs (2 to 11 atoms): 45 to 182 s each on 8 vCPUs (AMD EPYC, Intel Xeon).", "rev-vdW-DF2 single point, with a search for lower electronic states, 3 runs (150 to 172 atoms): 41 to 228 s each on 16 vCPUs (AMD EPYC, Intel Xeon).", "optB88-vdW single point, with a search for lower electronic states, 3 runs (150 to 172 atoms): 40 to 92 s each on 16 vCPUs (AMD EPYC, Intel Xeon).", "HSE06-D3(BJ) single point, with a search for lower electronic states (150 atoms): 17 s on one H200.", "ωB97M-V single point, with a search for lower electronic states (150 atoms): 26 s on one H200.", "rev-vdW-DF2 single points on 5 structures in the DFT code, with a search for lower electronic states (172 atoms): 668 s on 16 vCPUs (AMD EPYC).", "optB88-vdW single points on 5 structures in the DFT code, with a search for lower electronic states (172 atoms): 1,064 s on 16 vCPUs (Intel Xeon).", "HSE06-D3(BJ) single points on 5 structures in the DFT code, with a search for lower electronic states (172 atoms): 1,268 s on 16 vCPUs (AMD EPYC).", "a run of the DFT code that needed more memory, 4 runs (172 atoms): 636 to 12,767 s each on 16 vCPUs (AMD EPYC, Intel Xeon).", "ωB97M-V single points on 5 structures in the DFT code, with a search for lower electronic states (172 atoms): 5,609 s on 32 vCPUs (Intel Xeon).", "r²SCAN+rVV10 single points on 5 structures in the DFT code, with a search for lower electronic states (172 atoms): 1,470 s on 16 vCPUs (AMD EPYC).", "rev-vdW-DF2 single points on 4 structures in the DFT code, with a search for lower electronic states, 2 runs (172 atoms): 338 to 604 s each on 16 vCPUs (Intel Xeon).", "optB88-vdW single points on 4 structures in the DFT code, with a search for lower electronic states, 2 runs (172 atoms): 255 to 777 s each on 16 vCPUs (AMD EPYC, Intel Xeon).", "HSE06-D3(BJ) single points on 4 structures in the DFT code, with a search for lower electronic states, 2 runs (172 atoms): 3,104 to 4,521 s each on 16 vCPUs (Intel Xeon).", "ωB97M-V single points on 4 structures in the DFT code, with a search for lower electronic states, 2 runs (172 atoms): 2,823 to 4,129 s each on 32 vCPUs (AMD EPYC, Intel Xeon).", "r²SCAN+rVV10 single points on 4 structures in the DFT code, with a search for lower electronic states, 2 runs (172 atoms): 1,372 to 2,274 s each on 16 vCPUs (AMD EPYC, Intel Xeon).", "r²SCAN+rVV10 force constants by finite differences in the DFT code, 21 runs (150 to 172 atoms): 134 to 1,536 s each on 16 vCPUs (AMD EPYC, Intel Xeon).", "r²SCAN+rVV10 force constants by finite differences in the DFT code, 2 runs (8 to 22 atoms): 861 to 1,392 s each on 8 vCPUs (Intel Xeon).", "HSE06-D3(BJ) single point, with a search for lower electronic states, 2 runs (172 atoms): 201 to 1,154 s each on 16 vCPUs (AMD EPYC, Intel Xeon).", "ωB97M-V single point, with a search for lower electronic states (172 atoms): 1,109 s on 16 vCPUs (AMD EPYC).", "ωB97M-V single point, with a search for lower electronic states (172 atoms): 1,150 s on 32 vCPUs (AMD EPYC)."]}